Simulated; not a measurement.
{"formula": "Ba2In2Se5", "space_group": "Pbca", "property": "relaxed structure and ground state", "method": {"name": "rVV10", "program": "VASP 6.6.1", "in_general": "The crystal is relaxed with density functional theory in VASP, a plane-wave PAW code, using rVV10, a nonlocal van der Waals functional, with spin. DFT starts from a learned potential's guess (PET-MAD or PET-OMat) where that lies near the starting structure, and from the starting structure too where the guess goes far. A few collinear magnetic orders are tried wherever a moment survives, and the relaxation keeps the starting symmetry unless such an order lowers it. All this is at 0 K, for perfectly ordered crystals, without zero-point energy, spin–orbit coupling or a Hubbard U. VASP gives the energies, forces and stresses, and our own optimiser moves the atoms and the cell, with the stress corrected for the finite cutoff."}, "values": {"volume_Å3_per_atom": 31.9, "density_g_per_cm3": 5.2, "formation_energy_eV_per_atom": -1.267, "band_gap_eV": 1.14, "least_direct_gap_eV": 1.14, "magnetic_order": "none"}, "structure": {"cell": {"a": 12.429, "b": 13.821, "c": 13.372}, "sites": [["Ba", "8c", 0.0055, 0.1925, 0.0304], ["Ba", "8c", 0.2494, 0.6897, 0.7463], ["In", "8c", 0.0595, 0.5527, 0.1934], ["In", "8c", 0.2307, 0.0279, 0.4664], ["Se", "8c", 0.0016, 0.7304, 0.2166], ["Se", "8c", 0.0688, 0.5751, 0.8945], ["Se", "8c", 0.086, 0.0261, 0.8763], ["Se", "8c", 0.2308, 0.0438, 0.1487], ["Se", "8c", 0.2431, 0.2147, 0.4899]], "relaxed_in": "rVV10", "starting_structure": "a measured one from the Crystallography Open Database", "before_relaxation": {"space_group": "Pbca", "cell": {"a": 12.225, "b": 13.657, "c": 13.182}, "sites": [["Ba", "8c", 0.0049, 0.1926, 0.0299], ["Ba", "8c", 0.2496, 0.6904, 0.744], ["In", "8c", 0.0602, 0.5511, 0.1957], ["In", "8c", 0.2281, 0.0267, 0.4651], ["Se", "8c", 0.0022, 0.7264, 0.2174], ["Se", "8c", 0.0675, 0.5734, 0.8928], ["Se", "8c", 0.0906, 0.0261, 0.876], ["Se", "8c", 0.2334, 0.0431, 0.1449], ["Se", "8c", 0.2403, 0.2113, 0.4874]]}}, "measured": ["Measured at an unlisted temperature: a = 12.225 Å, b = 13.657 Å and c = 13.182 Å (Eisenmann and Hofmann, Zeitschrift für anorganische und allgemeine Chemie 580, 151, 1990; COD 1539701). The relaxed volume is 4.4% larger. In the measured cell, the relaxed fractional coordinates put every atom within 0.07 Å of its measured place."], "notes_on_the_results": {"notes": ["Relaxed Ba₂In₂Se₅: space group Pbca, 72 atoms in the primitive cell, 31.90 Å³ per atom, 5.20 g/cm³", "Neighbours: Ba1 has 8 Se at 3.25 to 3.82 Å. Ba2 has 8 Se at 3.30 to 3.92 Å [1 more Se at 4.67 Å]. In1 and In2 have 4 Se at 2.58 to 2.70 Å [InSe₄, with angles of 94 to 128°]. Se1 and Se5 have 1 In at 2.58 to 2.61 Å and 4 Ba at 3.27 to 3.52 Å. Se2 has 2 In at 2.65 Å (105° apart) and 2 Ba at 3.39 and 3.49 Å. Se3 and Se4 have 2 In at 2.67 to 2.70 Å (93 to 113° apart) and 3 Ba at 3.25 to 3.92 Å. The shortest In–In distance is 3.87 Å.", "Formation energy: −1.267 eV per atom, from bcc Ba (space group Im-3m), fcc In (space group Fm-3m, not its usual form) and trigonal Se (space group P3_121).", "Magnetism: no moments survive from a start with parallel spins.", "Band gap (rVV10): 1.14 eV, direct, at Γ."]}, "run_times": {"this_calculation": ["The learned potential PET-MAD, first guess at the structure, which DFT may not use (72 atoms): 16 s on 4 vCPUs (Intel Xeon).", "VASP, rVV10 single point, 2 runs (72 atoms): 24 min (2 k-points, spin-polarised, light settings) and 72 min (3×3×3 k-mesh) on 32 vCPUs (Intel Xeon).", "The learned potential PET-OMat, finite-difference Hessian to precondition DFT's relaxation (72 atoms): 23 s on 4 vCPUs (Intel Xeon).", "VASP, rVV10 relaxation (72 atoms, 2 k-points, 4 steps): 50 min on 32 vCPUs (AMD EPYC).", "VASP, rVV10 single point with band energies (72 atoms, 4 k-points, bands at 55 k-points): 5.9 h on 32 vCPUs (Intel Xeon).", "Together these used 268 vCPU-hours."]}}